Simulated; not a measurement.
{"formula": "Pb2TcF8", "space_group": "C2/m", "property": "relaxed structure and formation energy", "method": {"name": "r²SCAN", "program": "dft", "known_error": "On oxides and halides in our tests, it missed measured formation enthalpies by 0.07 eV per atom and volumes by 1% on average. Its competing phases and elements may have used any of our builds. Put on one zero, their energies agreed within 0.13 meV per atom in nine of ten, but about one magnetic run in fifty ended in another state."}, "notes": ["A learned potential took the relaxation's first steps, and DFT finished it. No distortion of lower symmetry was looked for, except any that an order of spins or orbitals brings, so the crystal may be unstable against one.", "The values with spin–orbit coupling rest on a further run, with no atom moved and the spins started along c. All the others leave it out. In our tests on four compounds of Pb, formation energies lay 0.12 eV per atom below measured enthalpies on average without the coupling, and 0.03 below with it.", "The hull is built from a list of measured and predicted phases of these elements, in the same method. Most of those were relaxed by a learned potential and then loosely by DFT, which in a few left the potential's cell as it was.", "In our tests the cohesive energies of 22 transition metals missed by 0.4 eV per atom on average, and a compound carries its elements' errors in proportion.", "Without spin–orbit coupling, which lowers free atoms of Tl, Pb, Bi and Po, the cohesive energy is too high.", "The density takes Tc's mass number as 98.", "A label such as F1 counts that element's sites, in the structure's order.", "The formation energy is relative to fcc Pb, hcp Tc and F₂ molecules.", "Our list of phases has no other structure of this formula, so none was compared.", "Technetium has no stable isotope, so this crystal is radioactive.", "Its gap is called direct or indirect in the zone of the magnetic cell, which is twice as large as the crystal's primitive cell and folds its bands.", "r²SCAN can choose the wrong magnetic order, or give one to a crystal that really has none."], "caution": "Some of these results are doubtful; see the notes after them.", "values": {"formation_energy_eV_per_atom": -2.547, "energy_above_hull_meV_per_atom": 0, "cohesive_energy_eV_per_atom": 4.27, "band_gap_eV": 2.63, "gap_is_direct": false, "least_direct_gap_eV": 2.66, "density_g_per_cm3": 6.12, "volume_Å3_per_atom": 16.39, "magnetic_order": "antiferromagnetic", "kind_of_order_is_decided_in_this_method": true, "net_moment_μB_per_formula_unit": 0.0, "formation_energy_with_spin_orbit_eV_per_atom": -2.477, "band_gap_with_spin_orbit_eV": 2.57, "dimensions_of_bonding": 3, "is_polar": false, "nearest_neighbours_Å": {"Tc–F": 1.92, "Pb–F": 2.36}, "neighbours": {"Pb": "8 F at 2.36 to 2.87 Å", "Tc": "6 F (2 at 1.92 and 4 at 1.96 Å) [TcF₆ octahedron]", "F1": "1 Tc at 1.92 Å and 1 Pb at 2.55 Å (Tc–F–Pb 159°)", "F2": "3 Pb (1 at 2.36, 1 at 2.39 and 1 at 2.61 Å)", "F3": "1 Tc at 1.96 Å and 2 Pb at 2.51 and 2.87 Å"}, "shortest_distances_of_other_pairs_Å": {"Pb–Pb": 3.82, "Pb–Tc": 3.91}, "lowest_mixture_of_other_formulas": [{"formula": "PbTcF6", "space_group": "C2/m", "share_of_atoms": 0.727, "formation_energy_eV_per_atom": -2.513, "structure_is_from": "Alexandria"}, {"formula": "PbF2", "space_group": "Fm-3m", "share_of_atoms": 0.273, "formation_energy_eV_per_atom": -2.557, "structure_is_from": "the Materials Project"}], "energy_above_that_mixture_meV_per_atom": -22}, "structure": {"cell": {"a": 10.436, "b": 7.655, "c": 4.773, "beta": 108.97}, "sites": [["Pb", "4i", 0.3429, 0, 0.6547], ["Tc", "2a", 0, 0, 0], ["F", "4i", 0.12, 0, 0.7686], ["F", "4i", 0.4182, 0, 0.1849], ["F", "8j", 0.1171, 0.1793, 0.2474]], "relaxed_in": "r²SCAN", "before_relaxation": {"source": "a calculated one from the Alexandria database", "space_group": "C2/m", "cell": {"a": 10.548, "b": 7.758, "c": 4.851, "beta": 108.79}, "sites": [["Pb", "4i", 0.344, 0, 0.6588], ["Tc", "2a", 0, 0, 0], ["F", "4i", 0.1218, 0, 0.7723], ["F", "4i", 0.4176, 0, 0.1879], ["F", "8j", 0.1172, 0.1786, 0.2489]]}}, "notes_on_the_results": {"notes": ["Through its 8 F, Pb shares edges with 4 Pb and 1 Tc, and corners with 2 Pb and 3 Tc. Through its 6 F, Tc shares edges with 2 Pb, and corners with 6 Pb.", "The relaxed crystal is itself among the listed phases, one from Alexandria.", "Without a U, the gap in r²SCAN of a compound with moments on an open d shell can be several times too narrow."]}, "run_times": {"relaxation_and_ground_state": ["The learned potential PET-MAD, first guess at the structure, which DFT may not use (11 atoms): 9 s on 4 vCPUs (AMD EPYC).", "r²SCAN single point, 9 runs: from 6 s (11 atoms, 32 k-points, spin-polarised, light settings) to 22 s (22 atoms, 16 k-points, spin-polarised, light settings) on 4 vCPUs (Intel Xeon), summing to 1.9 min.", "r²SCAN single point (22 atoms, 24 k-points, spin-polarised, light settings): 4 s on 16 vCPUs (AMD EPYC).", "r²SCAN relaxation, 4 runs (spin-polarised): from 7 s (11 atoms, 224 k-points, 2 steps) to 37 s (11 atoms, 60 k-points, 8 steps) on 16 vCPUs, summing to 80 s.", "r²SCAN single point with band energies, 3 runs (22 atoms, spin-polarised): from 10 s (18 k-points, bands at 12 k-points) to 25 s (128 k-points, bands at 66 k-points) on 16 vCPUs, summing to 50 s.", "r²SCAN+SOC single point with band energies (22 atoms, 18 k-points, bands at 12 k-points): 44 s on 16 vCPUs (Intel Xeon).", "Together these used 55 vCPU-minutes."]}}